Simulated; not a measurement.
{"formula": "Rb3Ti2Cl9", "space_group": "Cmc2_1", "property": "phonon spectrum", "method": {"name": "harmonic phonons by finite displacements in r²SCAN+U+rVV10", "program": "Our DFT code for the forces and phonopy 4.13 for the interpolation, with our own scripts for the force constants and sums", "known_error": "In our tests of r²SCAN, 11 of 136 crystals with a measured structure had an imaginary mode, and in 7 crystals whose lowest mode was at 20i to 73i cm⁻¹, VASP's lay within 9 cm⁻¹ of it."}, "notes": ["The force constants are from frozen waves at 6 distinct wavevectors, on a superlattice that is at least 13 Å across.", "The LO–TO splitting is from Born charges and ε∞ found by perturbation theory in our DFT code with PBEsol+U, on the crystal as relaxed in PBEsol+U, with a U of 4 eV on Ti, so the longitudinal modes and the highest frequency are less sure than the rest.", "The optical frequencies at Γ are without the shift of the longitudinal modes.", "The zone's boundary is listed only where a wave doubles the cell.", "The dispersion's lines are in the reciprocal axes of the conventional cell, and run from Γ up to the wave that doubles the primitive cell. A point with * is interpolated, which is least sure for the lowest branches, and can make a real mode imaginary. At ζ = 0 the longitudinal modes have their shift for that direction. A mode with * that lies below the lowest calculated one may be the interpolation's own error.", "A negative frequency is an imaginary one.", "Wavevectors q are in the reciprocal axes of the conventional cell. After ≡ comes the shortest equivalent one.", "The remaining notes are on the crystal's structure and ground state.", "In our tests on five chlorides and bromides, the gap in r²SCAN with a U was up to 1.5 eV too narrow.", "r²SCAN+U+rVV10 can choose the wrong magnetic order, or give one to a crystal that really has none.", "A U can give moments to a compound with one d electron that really has none, as it does the metal SrVO₃, and VO₂, whose ions really pair.", "With a U, an order of the d orbitals can distort a crystal far more than it really does."], "caution": "Some of these results are doubtful; see the notes after them.", "values": {"has_imaginary_modes": true, "most_imaginary_frequency_cm-1": -13, "most_imaginary_at": "Γ", "highest_frequency_cm-1": 390, "optical_frequencies_at_gamma_cm-1": [-13, 21, 24, 28, 29, 40, 42, 42, 46, 56, 57, 58, 58, 59, 60, 60, 60, 60, 62, 67, 67, 69, 70, 70, 72, 73, 74, 74, 80, 81, 83, 85, 91, 100, 102, 109, 111, 120, 120, 121, 127, 128, 129, 140, 144, 145, 146, 156, 157, 165, 166, 167, 172, 178, 179, 180, 180, 187, 187, 189, 190, 213, 217, 222, 224, 249, 264, 276, 277, 288, 288, 326, 328, 331, 333, 343, 346, 349, 376, 380, 381], "highest_longitudinal_frequency_at_gamma_cm-1": 387, "frequencies_at_zone_boundary_cm-1": {"q = (0, 0, 1/2)": [-8, -8, 13, 13, 21, 21, 30, 30, 37, 37, 48, 48, 53, 53, 58, 58, 59, 59, 60, 60, 62, 62, 63, 63, 74, 74, 74, 74, 76, 76, 81, 81, 84, 84, 88, 88, 99, 99, 110, 110, 121, 121, 124, 124, 128, 128, 144, 144, 144, 144, 156, 156, 166, 166, 172, 172, 179, 179, 179, 179, 187, 187, 190, 190, 215, 215, 223, 223, 263, 263, 277, 277, 288, 288, 328, 328, 332, 332, 347, 347, 375, 375, 381, 381], "q = (1, 0, 0) ≡ (0, 1, 0)": [6, 19, 31, 34, 41, 43, 46, 46, 47, 50, 53, 54, 55, 56, 57, 61, 61, 64, 64, 67, 67, 69, 71, 72, 74, 74, 74, 77, 81, 82, 85, 85, 90, 90, 95, 99, 102, 104, 113, 117, 119, 120, 121, 124, 124, 128, 137, 138, 145, 148, 155, 156, 158, 159, 164, 167, 176, 177, 177, 181, 182, 184, 191, 192, 207, 213, 237, 239, 245, 248, 268, 268, 272, 276, 322, 328, 331, 332, 345, 354, 354, 364, 374, 390], "q = (1, 0, 1/2) ≡ (0, 1, 1/2)": [16, 16, 34, 34, 37, 37, 46, 46, 48, 48, 54, 54, 56, 56, 58, 58, 62, 62, 68, 68, 70, 70, 72, 72, 76, 76, 76, 76, 78, 78, 83, 83, 91, 91, 99, 99, 101, 101, 115, 115, 118, 118, 121, 121, 129, 129, 138, 138, 145, 145, 156, 156, 158, 158, 166, 166, 176, 176, 179, 179, 183, 183, 192, 192, 210, 210, 238, 238, 247, 247, 268, 268, 274, 274, 325, 325, 331, 331, 349, 349, 358, 358, 384, 384], "q = (1/2, 1/2, 0)": [26, 28, 36, 37, 40, 45, 46, 50, 50, 52, 53, 55, 55, 57, 57, 60, 61, 61, 65, 68, 69, 72, 72, 73, 74, 75, 76, 79, 80, 84, 85, 89, 91, 92, 98, 99, 107, 108, 116, 117, 120, 120, 122, 124, 129, 132, 139, 140, 143, 144, 152, 153, 163, 163, 168, 168, 177, 178, 179, 179, 184, 185, 190, 190, 219, 220, 235, 239, 244, 248, 266, 266, 306, 312, 327, 328, 334, 340, 343, 352, 363, 364, 367, 378], "q = (1/2, 1/2, 1/2)": [26, 26, 37, 37, 41, 41, 48, 48, 52, 52, 54, 54, 55, 55, 59, 59, 61, 61, 67, 67, 71, 71, 73, 73, 74, 74, 78, 78, 82, 82, 85, 85, 93, 93, 98, 98, 107, 107, 116, 116, 121, 121, 123, 123, 130, 130, 137, 137, 144, 144, 152, 152, 164, 164, 168, 168, 177, 177, 179, 179, 185, 185, 190, 190, 219, 219, 237, 237, 246, 246, 266, 266, 309, 309, 328, 328, 338, 338, 346, 346, 365, 365, 373, 373]}, "dispersion_cm-1": {"(ζ, 0, 0)": {"ζ = 0": [-13, 0, 0, 0, 21, 24, 28, 29, 40, 42, 42, 45, 56, 57, 58, 58, 59, 60, 60, 60, 60, 62, 67, 67, 69, 70, 70, 72, 73, 74, 80, 81, 81, 83, 87, 91, 100, 107, 109, 112, 120, 121, 127, 128, 129, 130, 140, 145, 145, 146, 156, 157, 165, 167, 171, 172, 178, 179, 180, 180, 187, 187, 189, 190, 213, 218, 222, 224, 249, 264, 276, 277, 288, 301, 326, 328, 333, 343, 346, 349, 364, 376, 380, 381], "ζ = 1/2*": [18, 31, 34, 41, 43, 44, 49, 50, 51, 52, 52, 54, 56, 57, 58, 59, 65, 66, 67, 68, 68, 70, 70, 72, 76, 76, 77, 77, 78, 81, 85, 89, 89, 90, 96, 99, 106, 108, 115, 117, 120, 121, 122, 125, 127, 135, 138, 139, 144, 145, 151, 152, 162, 163, 168, 170, 176, 177, 179, 179, 185, 186, 189, 189, 221, 224, 233, 233, 244, 248, 266, 266, 308, 316, 326, 330, 334, 343, 346, 350, 363, 364, 365, 375], "ζ = 1": [6, 19, 31, 34, 41, 43, 46, 46, 47, 50, 53, 54, 55, 56, 57, 61, 61, 64, 64, 67, 67, 69, 71, 72, 74, 74, 74, 77, 81, 82, 85, 85, 90, 90, 95, 99, 102, 104, 113, 117, 119, 120, 121, 124, 124, 128, 137, 138, 145, 148, 155, 156, 158, 159, 164, 167, 176, 177, 177, 181, 182, 184, 191, 192, 207, 213, 237, 239, 245, 248, 268, 268, 272, 276, 322, 328, 331, 332, 345, 354, 354, 364, 374, 390]}, "(0, ζ, 0)": {"ζ = 0": [-13, 0, 0, 0, 21, 24, 28, 29, 40, 42, 42, 45, 56, 58, 58, 58, 59, 60, 60, 60, 60, 62, 67, 67, 69, 70, 70, 72, 74, 74, 80, 81, 83, 85, 88, 97, 100, 102, 109, 111, 120, 120, 121, 127, 128, 129, 142, 144, 145, 146, 156, 157, 165, 166, 167, 172, 178, 179, 180, 181, 187, 187, 189, 190, 213, 217, 222, 226, 249, 264, 276, 277, 288, 288, 326, 328, 331, 333, 343, 346, 370, 376, 381, 387], "ζ = 1/3*": [-15, 10, 12, 20, 32, 33, 35, 41, 42, 47, 47, 47, 56, 57, 57, 58, 59, 59, 61, 61, 62, 62, 65, 67, 69, 72, 75, 75, 76, 76, 81, 83, 84, 86, 89, 96, 97, 101, 112, 113, 118, 119, 121, 127, 128, 129, 142, 142, 144, 146, 155, 158, 164, 164, 166, 171, 178, 179, 180, 181, 185, 186, 189, 190, 212, 216, 226, 228, 248, 260, 274, 275, 283, 286, 324, 329, 332, 333, 345, 349, 366, 371, 378, 388], "ζ = 1/2*": [-14, 8, 16, 26, 37, 39, 43, 45, 47, 48, 50, 50, 55, 56, 57, 59, 59, 60, 61, 62, 64, 64, 65, 68, 69, 70, 75, 78, 79, 79, 82, 85, 85, 88, 89, 94, 99, 101, 114, 115, 117, 118, 121, 126, 127, 129, 140, 143, 143, 147, 155, 157, 162, 163, 165, 169, 178, 179, 180, 181, 184, 185, 190, 191, 210, 215, 230, 231, 247, 256, 272, 273, 279, 283, 324, 329, 331, 332, 345, 352, 362, 368, 375, 389], "ζ = 1": [6, 19, 31, 34, 41, 43, 46, 46, 47, 50, 53, 54, 55, 56, 57, 61, 61, 64, 64, 67, 67, 69, 71, 72, 74, 74, 74, 77, 81, 82, 85, 85, 90, 90, 95, 99, 102, 104, 113, 117, 119, 120, 121, 124, 124, 128, 137, 138, 145, 148, 155, 156, 158, 159, 164, 167, 176, 177, 177, 181, 182, 184, 191, 192, 207, 213, 237, 239, 245, 248, 268, 268, 272, 276, 322, 328, 331, 332, 345, 354, 354, 364, 374, 390]}, "(0, 0, ζ)": {"ζ = 0": [-13, 0, 0, 0, 21, 24, 28, 29, 40, 42, 42, 45, 56, 57, 58, 58, 59, 60, 60, 60, 60, 62, 67, 69, 70, 70, 71, 73, 74, 74, 80, 81, 83, 85, 86, 91, 100, 102, 109, 111, 120, 120, 121, 127, 128, 130, 140, 144, 145, 146, 156, 157, 165, 166, 172, 173, 179, 179, 180, 180, 187, 187, 189, 190, 213, 217, 222, 224, 264, 264, 276, 277, 288, 288, 326, 331, 332, 333, 343, 349, 373, 376, 380, 382], "ζ = 1/4*": [-12, -3, 6, 15, 20, 21, 25, 33, 39, 42, 43, 46, 53, 57, 58, 58, 59, 59, 60, 61, 61, 61, 64, 67, 71, 72, 73, 73, 74, 77, 79, 82, 84, 85, 86, 90, 99, 100, 110, 111, 121, 121, 121, 127, 128, 129, 142, 144, 145, 145, 156, 157, 165, 166, 172, 173, 179, 179, 179, 180, 187, 187, 189, 190, 214, 216, 222, 224, 263, 264, 276, 277, 288, 288, 326, 331, 332, 333, 345, 349, 374, 376, 380, 382], "ζ = 1/2": [-8, -8, 13, 13, 21, 21, 30, 30, 37, 37, 48, 48, 53, 53, 58, 58, 59, 59, 60, 60, 62, 62, 63, 63, 74, 74, 74, 74, 76, 76, 81, 81, 84, 84, 88, 88, 99, 99, 110, 110, 121, 121, 124, 124, 128, 128, 144, 144, 144, 144, 156, 156, 166, 166, 172, 172, 179, 179, 179, 179, 187, 187, 190, 190, 215, 215, 223, 223, 263, 263, 277, 277, 288, 288, 328, 328, 332, 332, 347, 347, 375, 375, 381, 381]}}, "density_of_states": {"bin_width_cm-1": 20, "percent_of_modes": [1, 5, 13, 15, 8, 6, 7, 6, 8, 6, 2, 3, 2, 3, 1, 1, 4, 3, 4, 1], "percent_imaginary": 0.2}, "mean_frequency_cm-1": null, "zero_point_energy_meV_per_atom": null, "vibrational_entropy_J_per_K_mol_atoms": null, "isochoric_heat_capacity_J_per_K_mol_atoms": null}, "structure": {"cell": {"a": 6.972, "b": 12.233, "c": 17.652}, "sites": [["Rb", "4a", 0, 0.0071, 0], ["Rb", "4a", 0, 0.3246, 0.3247], ["Rb", "4a", 0, 0.3365, 0.6774], ["Ti", "4a", 0, 0.3373, 0.0951], ["Ti", "4a", 0, 0.3428, 0.9085], ["Cl", "4a", 0, 0.1707, 0.1634], ["Cl", "4a", 0, 0.1785, 0.838], ["Cl", "4a", 0, 0.4986, 0.0048], ["Cl", "8b", 0.2375, 0.2592, 0.0004], ["Cl", "8b", 0.245, 0.4253, 0.8386], ["Cl", "8b", 0.2481, 0.0867, 0.6632]], "relaxed_in": "r²SCAN+U+rVV10 (U = 1.4 eV on Ti)", "starting_structure": "a calculated one from the Materials Cloud three-dimensional crystals database, as copied in the data set Massive Atomic Diversity"}, "ground_state": {"method": "r²SCAN+U+rVV10", "program": "our DFT code", "energy_above_hull_meV_per_atom": 0, "magnetic_order": "ferromagnetic", "kind_of_order_is_decided_in_this_method": false}, "notes_on_the_results": {"notes": ["There are imaginary modes at 2 of the 6 wavevectors that were calculated. The lowest calculated mode is 13i cm⁻¹ at Γ. It has 46% of its kinetic energy on Cl, 35% on Rb and 19% on Ti, and moves the atoms mostly along a. So the crystal would probably distort at 0 K, unless zero-point motion prevents it. Heat can make such a structure stable, which harmonic phonons can't show.", "The sums over the modes don't count as values, since they need every mode to be real. With every imaginary mode, which is 0.2% of all, taken as a real one of the same size, the sums over the zone give a mean frequency of 148 cm⁻¹, a zero-point energy of 27.5 meV per atom, and at 298 K an entropy of 40.2 and a heat capacity of 23.5 J/(K·mol of atoms). The lowest gap in the spectrum runs from 192 to 207 cm⁻¹.", "The forces are those of its calculated ferromagnetic order at 0 K.", "Its d or f orbitals are ordered, and how its modes split depends on which of their states the search found.", "The remaining notes are on the crystal's structure and ground state.", "The crystal's relaxation began in space group P6_3/mmc with 28 atoms in the primitive cell, and didn't keep that symmetry.", "The magnetic order is undecided, since the lowest states are too close to rank with confidence.", "The gap depends on the order: in r²SCAN+U+rVV10 and on the same k-points, another state, with opposed spins and no net moment, has a gap that is 0.05 eV wider."]}, "run_times": {"this_property": ["Our DFT code, r²SCAN+U+rVV10 single point, 213 runs (spin-polarised): from 1.7 min (28 atoms, 64 k-points) to 8.9 min (56 atoms, 32 k-points) on 16 vCPUs, summing to 15 h.", "Our DFT code, PBEsol+U single point, 2 runs (28 atoms, 16 k-points, spin-polarised): 30 to 60 s each on 4 vCPUs (AMD EPYC).", "Our DFT code, PBEsol+U search for the lowest filling of the orbitals (28 atoms, 9 k-points, spin-polarised, light settings): 10 min on 4 vCPUs (AMD EPYC).", "Our DFT code, PBEsol+U relaxation, 2 runs (28 atoms, spin-polarised): 36 s (16 k-points, 8 steps) and 43 s (48 k-points, 2 steps) on 16 vCPUs (AMD EPYC).", "Our DFT code, PBEsol+U single point with band energies, 2 runs (28 atoms, 48 k-points, spin-polarised): 37 s (bands at 4 k-points) and 47 s (bands at 27 k-points) on 16 vCPUs (AMD EPYC).", "Our DFT code, PBEsol+U DFPT permittivity and Born charges with their ground state (28 atoms, 24 k-points, 96-point k-mesh for the field's response in a reduced basis, spin-polarised): 9.1 min on 16 vCPUs (AMD EPYC).", "phonopy, phonon spectrum and thermal properties from given force constants (28 atoms): 5 s on 4 vCPUs (AMD EPYC).", "phonopy, phonon density of states from given force constants (28 atoms): 3 s on 4 vCPUs (AMD EPYC).", "phonopy, phonon dispersion from given force constants (28 atoms): 2 s on 4 vCPUs (AMD EPYC).", "Together these used 239 vCPU-hours."]}}